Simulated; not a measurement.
{"material": "amorphous B₀.₆Al₀.₄O₁.₅ on SiGe", "family": "amorphous insulators on silicon, germanium and other cubic channels", "design": {"channel": "SiGe", "host": "B", "guest": "Al", "share": 0.4, "nitrogen": 0}, "what": "one periodic stack of amorphous B₀.₆Al₀.₄O₁.₅ and SiGe(001), with two interfaces", "formula": "Al24B36Ge44O106Si44", "method": "A stack is periodic, with two abrupt interfaces on SiGe(001), and has no native oxide, interlayer, hydrogen or fixed charge. The insulator has just enough extra anions to take the electrons of the faces' cut bonds. The channel is an unstrained, ordered cell of eight atoms, and not a random alloy. The insulator was melted and quenched between the faces by the learned potential PET-MAD, with every mass set to 25 u, under restraints that keep the channel whole, its back bonds free of anions, the anions apart and the film unpolarised. Then r²SCAN relaxed it for up to about eight steps at one k-point, with the channel's inner planes held, and lined up the two sides by the potentials at their atoms. The insulator's edges are medians over 6 cells of the glass alone, which PET-MAD quenched and r²SCAN relaxed. They are from PBE0 with 1/ε∞ of exact exchange, in one snapshot of PET-MAD's zero-point and 300 K vibrations. The channel's edges are HSE06's at r²SCAN's lattice, with the valence edge raised as spin–orbit coupling raises r²SCAN's. The code is our DFT code, but for the channel's lattice and spin–orbit shift and the glass's ε∞, which are VASP's.", "check_against_measurements": {"summary": "This method failed its check, against internal photoemission from one group on 12 channels and photoemission from seven groups on silicon. Between channels, a change in the insulator's conduction edge over the channel's valence edge was 0.68 eV off (root mean square), where 0.5 was allowed and predicting no change gives 0.70. A change of insulator was 0.69 eV off for electrons, against 0.64, and 0.87 for holes, against 0.92. Without silica, both were about twice as far off as predicting no change. Against internal photoemission, the conduction edges of insulators other than silica lay 0.5 eV too low on silicon, on average, and 0.5 eV too high on germanium. Barriers for holes were 0.7 eV too high on average, and Al₂O₃'s and HfO₂'s on silicon 0.9 to 2.3 eV too high. Nine of the alloy channels weren't compared, SiGe among them. The channel's gap, which the barrier for electrons subtracts, is unchecked, as are the density, the permittivity and the bonds.", "properties": {}}, "caveats": ["The potential feels no long-range field, and it sets where the ions near the interface end up, and so the interface's dipole. Melting eight pairs again in r²SCAN moved their mean barriers by up to 0.7 eV, and the standard errors leave that out.", "A stack has a gap if r²SCAN gives it over 0.3 eV at its one k-point. The others are averaged in, and the mean is unsound if they are the majority.", "By our own rule, a cell is partly crystallised if its cations' strongest Bragg peak is over half a perfect crystal's. Glassy ones have 0.15 to 0.4 of it, and some lie between.", "The hybrid's gaps of these glasses can miss those of real films by about 2 eV either way. Silica's is 9.9 eV against a measured 8.9 (Afanas'ev and Stesmans, 2000)."], "this_stack": {"electron_barrier_ev": 3.075, "hole_barrier_ev": 4.864, "r2scan_gap_at_one_k_point_ev": 0.895}, "mean_of_all_stacks": {"electron_barrier_ev": 3.58, "hole_barrier_ev": 4.359, "percent_with_a_gap": 90.0}, "partly_crystallised": false, "strongest_bragg_peak_of_the_cations": 0.126, "mean_atom_of_the_channel_faces": {"bonds_to_insulator_anions": 2.062, "bonds_to_insulator_cations": 0.0, "bonds_along_the_face": 0.0, "share_with_under_four_bonds": 0.0}, "largest_force_left_ev_angstrom": 0.115, "quench_ps": 14.1, "structure_from_learned_potential": {"lattice_angstrom": [[11.106, 0.0, 0.0], [0.0, 11.106, 0.0], [0.0, 0.0, 32.268]], "sites_fractional": [["Si", 0.9914, 0.977, 0.4299], ["Ge", 0.2626, 0.2653, 0.4228], ["Si", 0.0512, 0.5354, 0.4349], ["Ge", 0.2522, 0.7481, 0.417], ["Si", 0.4629, 0.9557, 0.4273], ["Ge", 0.7508, 0.2477, 0.4331], ["Si", 0.4813, 0.4575, 0.4307], ["Ge", 0.7738, 0.7775, 0.4301], ["Si", 0.1217, 0.387, 0.3862], ["Ge", 0.3798, 0.1149, 0.3861], ["Si", 0.1153, 0.8747, 0.3821], ["Ge", 0.3927, 0.6119, 0.3864], ["Si", 0.6207, 0.3634, 0.3872], ["Ge", 0.8826, 0.1219, 0.3897], ["Si", 0.6193, 0.871, 0.3868], ["Ge", 0.8874, 0.619, 0.3926], ["Si", 0.0022, 0.2518, 0.3458], ["Ge", 0.2447, 0.0015, 0.3428], ["Si", 0.9961, 0.7437, 0.3435], ["Ge", 0.2504, 0.5024, 0.343], ["Si", 0.5016, 0.2436, 0.3437], ["Ge", 0.7463, 0.0028, 0.3456], ["Si", 0.5058, 0.7458, 0.3436], ["Ge", 0.7477, 0.5002, 0.3476], ["Si", 0.1223, 0.125, 0.3012], ["Ge", 0.3778, 0.375, 0.3012], ["Si", 0.1223, 0.625, 0.3012], ["Ge", 0.3778, 0.875, 0.3012], ["Si", 0.6223, 0.125, 0.3012], ["Ge", 0.8778, 0.375, 0.3012], ["Si", 0.6223, 0.625, 0.3012], ["Ge", 0.8778, 0.875, 0.3012], ["Si", 0.0027, 0.0, 0.2581], ["Ge", 0.2472, 0.25, 0.2581], ["Si", 0.0027, 0.5, 0.2581], ["Ge", 0.2472, 0.75, 0.2581], ["Si", 0.5027, 0.0, 0.2581], ["Ge", 0.7472, 0.25, 0.2581], ["Si", 0.5027, 0.5, 0.2581], ["Ge", 0.7472, 0.75, 0.2581], ["Si", 0.1223, 0.375, 0.2151], ["Ge", 0.3778, 0.125, 0.2151], ["Si", 0.1223, 0.875, 0.2151], ["Ge", 0.3778, 0.625, 0.2151], ["Si", 0.6223, 0.375, 0.2151], ["Ge", 0.8778, 0.125, 0.2151], ["Si", 0.6223, 0.875, 0.2151], ["Ge", 0.8778, 0.625, 0.2151], ["Si", 0.0027, 0.25, 0.1721], ["Ge", 0.2472, 0.0, 0.1721], ["Si", 0.0027, 0.75, 0.1721], ["Ge", 0.2472, 0.5, 0.1721], ["Si", 0.5027, 0.25, 0.1721], ["Ge", 0.7472, 0.0, 0.1721], ["Si", 0.5027, 0.75, 0.1721], ["Ge", 0.7472, 0.5, 0.1721], ["Si", 0.1223, 0.125, 0.1291], ["Ge", 0.3778, 0.375, 0.1291], ["Si", 0.1223, 0.625, 0.1291], ["Ge", 0.3778, 0.875, 0.1291], ["Si", 0.6223, 0.125, 0.1291], ["Ge", 0.8778, 0.375, 0.1291], ["Si", 0.6223, 0.625, 0.1291], ["Ge", 0.8778, 0.875, 0.1291], ["Si", 0.0001, 0.0041, 0.0882], ["Ge", 0.2513, 0.2484, 0.088], ["Si", 0.0013, 0.5053, 0.0837], ["Ge", 0.2489, 0.7483, 0.0822], ["Si", 0.5028, 0.0002, 0.0849], ["Ge", 0.742, 0.2567, 0.0842], ["Si", 0.5036, 0.501, 0.0857], ["Ge", 0.751, 0.747, 0.0864], ["Si", 0.1331, 0.378, 0.0461], ["Ge", 0.3959, 0.148, 0.0428], ["Si", 0.1128, 0.8842, 0.0435], ["Ge", 0.3924, 0.6267, 0.0389], ["Si", 0.6007, 0.3676, 0.0395], ["Ge", 0.8862, 0.1348, 0.0456], ["Si", 0.6282, 0.8712, 0.0441], ["Ge", 0.8793, 0.6371, 0.0373], ["Si", 0.0229, 0.2489, 0.0039], ["Ge", 0.2288, 0.0366, 0.0077], ["Si", 0.9714, 0.8011, 0.9961], ["Ge", 0.2715, 0.4805, 0.9998], ["Si", 0.4701, 0.2671, 0.9755], ["Ge", 0.7628, 0.0003, 0.0054], ["Si", 0.5249, 0.7486, 0.9954], ["Ge", 0.7151, 0.5266, 0.0005], ["O", 0.142, 0.5551, 0.7768], ["B", 0.9124, 0.3758, 0.6508], ["O", 0.2835, 0.2747, 0.606], ["O", 0.8652, 0.9266, 0.5864], ["Al", 0.3276, 0.4535, 0.8636], ["Al", 0.0712, 0.2803, 0.8454], ["O", 0.0168, 0.4268, 0.8308], ["O", 0.2256, 0.8788, 0.5786], ["Al", 0.8872, 0.9221, 0.9106], ["O", 0.4798, 0.8076, 0.5136], ["O", 0.8347, 0.6857, 0.5347], ["O", 0.1939, 0.7802, 0.9058], ["O", 0.6626, 0.8785, 0.8296], ["O", 0.7677, 0.4945, 0.9462], ["B", 0.2013, 0.7818, 0.553], ["O", 0.9935, 0.3584, 0.6836], ["O", 0.9749, 0.7341, 0.7594], ["B", 0.8567, 0.7508, 0.7722], ["O", 0.0546, 0.951, 0.9191], ["O", 0.4295, 0.427, 0.612], ["O", 0.8745, 0.9007, 0.9754], ["O", 0.354, 0.8645, 0.4399], ["B", 0.6906, 0.8437, 0.661], ["Al", 0.6098, 0.8503, 0.8778], ["B", 0.5828, 0.2637, 0.7235], ["O", 0.5218, 0.967, 0.9014], ["B", 0.6136, 0.6853, 0.7019], ["O", 0.3532, 0.3536, 0.9784], ["B", 0.5584, 0.1959, 0.8499], ["O", 0.8095, 0.4392, 0.6587], ["O", 0.7042, 0.3194, 0.5631], ["Al", 0.6799, 0.3197, 0.785], ["O", 0.5917, 0.6814, 0.7885], ["B", 0.9635, 0.3623, 0.7243], ["B", 0.7633, 0.8639, 0.5875], ["O", 0.6201, 0.6478, 0.9708], ["B", 0.1568, 0.1007, 0.4855], ["O", 0.8016, 0.4972, 0.5668], ["O", 0.4435, 0.0199, 0.6601], ["O", 0.9343, 0.811, 0.8754], ["O", 0.4986, 0.7263, 0.6975], ["O", 0.937, 0.3237, 0.6141], ["O", 0.6782, 0.3459, 0.7277], ["B", 0.2936, 0.2502, 0.8796], ["B", 0.3826, 0.4879, 0.6413], ["B", 0.5671, 0.024, 0.6467], ["O", 0.815, 0.1314, 0.57], ["O", 0.5904, 0.0641, 0.5326], ["O", 0.6646, 0.4821, 0.8049], ["O", 0.4766, 0.2519, 0.5725], ["O", 0.4525, 0.1331, 0.9581], ["O", 0.5602, 0.4939, 0.4715], ["O", 0.9855, 0.6272, 0.8423], ["B", 0.3975, 0.3093, 0.595], ["O", 0.4558, 0.487, 0.8328], ["O", 0.6893, 0.0837, 0.9678], ["Al", 0.905, 0.4188, 0.9317], ["O", 0.0021, 0.4958, 0.9024], ["O", 0.2017, 0.9163, 0.7501], ["O", 0.2265, 0.3094, 0.8483], ["B", 0.8599, 0.6049, 0.5658], ["Al", 0.6643, 0.047, 0.9164], ["O", 0.4974, 0.111, 0.8306], ["O", 0.6323, 0.977, 0.7655], ["O", 0.2661, 0.1879, 0.6733], ["O", 0.4017, 0.8703, 0.7758], ["O", 0.715, 0.8101, 0.6202], ["O", 0.5992, 0.505, 0.5436], ["B", 0.5295, 0.5339, 0.5104], ["Al", 0.1421, 0.0884, 0.9249], ["O", 0.5075, 0.2391, 0.6927], ["O", 0.0175, 0.0673, 0.5747], ["Al", 0.1646, 0.0261, 0.5688], ["O", 0.6216, 0.1821, 0.887], ["O", 0.3477, 0.6294, 0.759], ["O", 0.3836, 0.3238, 0.8922], ["O", 0.8051, 0.638, 0.7852], ["Al", 0.5121, 0.0648, 0.7791], ["Al", 0.392, 0.1299, 0.6965], ["O", 0.534, 0.0192, 0.4653], ["O", 0.828, 0.2967, 0.9039], ["O", 0.3727, 0.3686, 0.4443], ["B", 0.2228, 0.6151, 0.7553], ["O", 0.3415, 0.555, 0.6686], ["B", 0.6814, 0.6041, 0.7921], ["Al", 0.3468, 0.6933, 0.6984], ["B", 0.8995, 0.0436, 0.577], ["B", 0.4457, 0.6717, 0.8774], ["O", 0.1109, 0.1472, 0.9785], ["O", 0.0105, 0.4727, 0.478], ["O", 0.848, 0.3587, 0.4543], ["O", 0.3752, 0.0571, 0.7462], ["O", 0.8021, 0.8564, 0.7734], ["O", 0.981, 0.2651, 0.7483], ["O", 0.454, 0.8454, 0.9679], ["Al", 0.2228, 0.6261, 0.9128], ["O", 0.3782, 0.5914, 0.9002], ["O", 0.9511, 0.3379, 0.974], ["O", 0.1848, 0.2052, 0.4653], ["B", 0.902, 0.6969, 0.8675], ["Al", 0.5419, 0.9089, 0.5474], ["B", 0.0493, 0.6887, 0.5929], ["O", 0.6114, 0.1002, 0.6189], ["O", 0.9043, 0.4666, 0.7416], ["B", 0.1526, 0.7888, 0.6549], ["B", 0.8987, 0.1906, 0.9003], ["O", 0.2574, 0.1425, 0.8941], ["O", 0.0895, 0.7286, 0.5554], ["O", 0.4284, 0.6001, 0.5155], ["Al", 0.0951, 0.8124, 0.7311], ["O", 0.6757, 0.18, 0.4774], ["O", 0.6271, 0.4619, 0.8817], ["B", 0.9297, 0.2299, 0.7858], ["O", 0.8132, 0.2517, 0.7954], ["Al", 0.6644, 0.3256, 0.9087], ["O", 0.0231, 0.2042, 0.8965], ["Al", 0.3464, 0.9264, 0.6235], ["B", 0.3176, 0.9413, 0.7578], ["B", 0.6955, 0.4418, 0.5572], ["O", 0.1823, 0.5382, 0.8679], ["O", 0.0049, 0.1777, 0.8135], ["O", 0.5844, 0.3302, 0.9541], ["O", 0.1487, 0.6419, 0.4438], ["O", 0.6449, 0.5733, 0.7146], ["B", 0.9301, 0.3783, 0.4861], ["O", 0.7091, 0.7581, 0.69], ["B", 0.101, 0.8311, 0.9246], ["Al", 0.4394, 0.7219, 0.7925], ["O", 0.2777, 0.7382, 0.5245], ["Al", 0.4177, 0.9847, 0.9422], ["O", 0.9339, 0.3191, 0.5217], ["O", 0.4057, 0.7351, 0.8451], ["O", 0.8449, 0.0819, 0.9026], ["Al", 0.7608, 0.4732, 0.7077], ["O", 0.7287, 0.8978, 0.9103], ["O", 0.5702, 0.2096, 0.7618], ["O", 0.4713, 0.9011, 0.5934], ["Al", 0.6203, 0.1801, 0.5735], ["O", 0.2592, 0.9914, 0.9545], ["O", 0.2121, 0.0692, 0.5205], ["O", 0.2519, 0.0648, 0.6134], ["O", 0.2002, 0.555, 0.9596], ["O", 0.6421, 0.9513, 0.6695], ["Al", 0.8693, 0.2835, 0.5688], ["O", 0.9449, 0.6243, 0.5948], ["O", 0.564, 0.6996, 0.8912], ["O", 0.7985, 0.6472, 0.8815], ["Al", 0.6785, 0.5958, 0.9108], ["B", 0.6016, 0.0908, 0.4903], ["O", 0.6987, 0.844, 0.5485], ["O", 0.0396, 0.7604, 0.954], ["B", 0.749, 0.7595, 0.5197], ["B", 0.6942, 0.9026, 0.7901], ["O", 0.0666, 0.0265, 0.469], ["O", 0.1202, 0.7017, 0.6271], ["O", 0.8849, 0.8874, 0.4455], ["B", 0.3986, 0.7202, 0.5186], ["O", 0.0732, 0.8474, 0.6788], ["B", 0.5698, 0.4441, 0.8399], ["O", 0.2823, 0.8097, 0.6589], ["O", 0.1909, 0.6839, 0.72], ["B", 0.0475, 0.5183, 0.8628], ["Al", 0.9839, 0.5533, 0.7888], ["O", 0.5861, 0.3094, 0.8317], ["B", 0.2635, 0.1782, 0.6321], ["O", 0.7091, 0.7599, 0.4805]]}, "structure_after_r2scan": {"lattice_angstrom": [[11.106, 0.0, 0.0], [0.0, 11.106, 0.0], [0.0, 0.0, 32.268]], "sites_fractional": [["Si", 0.9838, 0.9756, 0.4306], ["Ge", 0.2569, 0.268, 0.4216], ["Si", 0.046, 0.5365, 0.4337], ["Ge", 0.2467, 0.7472, 0.4167], ["Si", 0.4585, 0.9557, 0.4264], ["Ge", 0.743, 0.2487, 0.4313], ["Si", 0.4738, 0.4547, 0.4296], ["Ge", 0.7666, 0.781, 0.4283], ["Si", 0.1207, 0.3898, 0.3853], ["Ge", 0.3749, 0.1166, 0.3867], ["Si", 0.1106, 0.8749, 0.3829], ["Ge", 0.3894, 0.6133, 0.387], ["Si", 0.6149, 0.3636, 0.3863], ["Ge", 0.8808, 0.1239, 0.3904], ["Si", 0.6159, 0.8734, 0.3857], ["Ge", 0.8824, 0.6224, 0.393], ["Si", 0.0014, 0.2526, 0.3454], ["Ge", 0.2424, 0.9994, 0.3429], ["Si", 0.9944, 0.7436, 0.3433], ["Ge", 0.2502, 0.5031, 0.3423], ["Si", 0.4984, 0.2419, 0.3431], ["Ge", 0.7466, 0.0034, 0.3451], ["Si", 0.504, 0.745, 0.3432], ["Ge", 0.7468, 0.4993, 0.3471], ["Si", 0.1223, 0.125, 0.3012], ["Ge", 0.3778, 0.375, 0.3012], ["Si", 0.1223, 0.625, 0.3012], ["Ge", 0.3778, 0.875, 0.3012], ["Si", 0.6223, 0.125, 0.3012], ["Ge", 0.8778, 0.375, 0.3012], ["Si", 0.6223, 0.625, 0.3012], ["Ge", 0.8778, 0.875, 0.3012], ["Si", 0.0027, 0.0, 0.2581], ["Ge", 0.2472, 0.25, 0.2581], ["Si", 0.0027, 0.5, 0.2581], ["Ge", 0.2472, 0.75, 0.2581], ["Si", 0.5027, 0.0, 0.2581], ["Ge", 0.7472, 0.25, 0.2581], ["Si", 0.5027, 0.5, 0.2581], ["Ge", 0.7472, 0.75, 0.2581], ["Si", 0.1223, 0.375, 0.2151], ["Ge", 0.3778, 0.125, 0.2151], ["Si", 0.1223, 0.875, 0.2151], ["Ge", 0.3778, 0.625, 0.2151], ["Si", 0.6223, 0.375, 0.2151], ["Ge", 0.8778, 0.125, 0.2151], ["Si", 0.6223, 0.875, 0.2151], ["Ge", 0.8778, 0.625, 0.2151], ["Si", 0.0027, 0.25, 0.1721], ["Ge", 0.2472, 0.0, 0.1721], ["Si", 0.0027, 0.75, 0.1721], ["Ge", 0.2472, 0.5, 0.1721], ["Si", 0.5027, 0.25, 0.1721], ["Ge", 0.7472, 0.0, 0.1721], ["Si", 0.5027, 0.75, 0.1721], ["Ge", 0.7472, 0.5, 0.1721], ["Si", 0.1223, 0.125, 0.1291], ["Ge", 0.3778, 0.375, 0.1291], ["Si", 0.1223, 0.625, 0.1291], ["Ge", 0.3778, 0.875, 0.1291], ["Si", 0.6223, 0.125, 0.1291], ["Ge", 0.8778, 0.375, 0.1291], ["Si", 0.6223, 0.625, 0.1291], ["Ge", 0.8778, 0.875, 0.1291], ["Si", 0.9981, 0.005, 0.0884], ["Ge", 0.2516, 0.2464, 0.0885], ["Si", 0.0027, 0.5026, 0.084], ["Ge", 0.2456, 0.7485, 0.084], ["Si", 0.5007, 0.002, 0.0865], ["Ge", 0.7419, 0.2563, 0.0843], ["Si", 0.503, 0.5, 0.0857], ["Ge", 0.753, 0.7451, 0.087], ["Si", 0.1324, 0.3728, 0.0461], ["Ge", 0.3919, 0.1419, 0.0426], ["Si", 0.1094, 0.8809, 0.0446], ["Ge", 0.3824, 0.6251, 0.0411], ["Si", 0.6024, 0.3656, 0.0387], ["Ge", 0.8822, 0.1312, 0.0442], ["Si", 0.6264, 0.8727, 0.0478], ["Ge", 0.8802, 0.6311, 0.0377], ["Si", 0.0232, 0.2432, 0.004], ["Ge", 0.2272, 0.0286, 0.0087], ["Si", 0.9715, 0.7935, 0.9981], ["Ge", 0.2726, 0.4722, 0.0004], ["Si", 0.4753, 0.2584, 0.9801], ["Ge", 0.7599, 0.9903, 0.0055], ["Si", 0.5196, 0.7489, 0.003], ["Ge", 0.7128, 0.5269, 0.0014], ["O", 0.1368, 0.5301, 0.7696], ["B", 0.9004, 0.3664, 0.6483], ["O", 0.2762, 0.2852, 0.6147], ["O", 0.8313, 0.9372, 0.5871], ["Al", 0.3272, 0.4366, 0.8616], ["Al", 0.0693, 0.2624, 0.8448], ["O", 0.0159, 0.4092, 0.8291], ["O", 0.2116, 0.899, 0.5731], ["Al", 0.8836, 0.9023, 0.9118], ["O", 0.4492, 0.8118, 0.5148], ["O", 0.8117, 0.6932, 0.533], ["O", 0.191, 0.7641, 0.9057], ["O", 0.6587, 0.8617, 0.8298], ["O", 0.768, 0.4962, 0.945], ["B", 0.1813, 0.7959, 0.5518], ["O", 0.9796, 0.3361, 0.6805], ["O", 0.9768, 0.7073, 0.7599], ["B", 0.8575, 0.7255, 0.7723], ["O", 0.0531, 0.9361, 0.9196], ["O", 0.4056, 0.4382, 0.5957], ["O", 0.8709, 0.8869, 0.9756], ["O", 0.3487, 0.8659, 0.4394], ["B", 0.6594, 0.8241, 0.6563], ["Al", 0.5955, 0.8283, 0.877], ["B", 0.5764, 0.2416, 0.7226], ["O", 0.5175, 0.9497, 0.9032], ["B", 0.5953, 0.6614, 0.7003], ["O", 0.3605, 0.3508, 0.9794], ["B", 0.5585, 0.1704, 0.8464], ["O", 0.7983, 0.4294, 0.6577], ["O", 0.6829, 0.3272, 0.5622], ["Al", 0.6804, 0.2909, 0.7823], ["O", 0.5889, 0.6612, 0.79], ["B", 0.9559, 0.342, 0.7217], ["B", 0.7355, 0.866, 0.5848], ["O", 0.6149, 0.6483, 0.9834], ["B", 0.1379, 0.1115, 0.4842], ["O", 0.7907, 0.4982, 0.5625], ["O", 0.4191, 0.0273, 0.6554], ["O", 0.9379, 0.783, 0.8805], ["O", 0.4756, 0.6928, 0.6982], ["O", 0.9262, 0.3256, 0.6102], ["O", 0.6712, 0.3261, 0.7265], ["B", 0.2906, 0.2353, 0.8792], ["B", 0.3531, 0.5055, 0.6219], ["B", 0.5421, 0.0109, 0.6419], ["O", 0.7905, 0.1426, 0.5698], ["O", 0.576, 0.0715, 0.5323], ["O", 0.6624, 0.4583, 0.802], ["O", 0.4626, 0.237, 0.5786], ["O", 0.4514, 0.1267, 0.9593], ["O", 0.5527, 0.4925, 0.4707], ["O", 0.9926, 0.6125, 0.8387], ["B", 0.383, 0.3077, 0.595], ["O", 0.4581, 0.4665, 0.8323], ["O", 0.6844, 0.0647, 0.9661], ["Al", 0.9008, 0.4077, 0.9314], ["O", 0.9943, 0.4833, 0.8998], ["O", 0.2035, 0.894, 0.7556], ["O", 0.2246, 0.2934, 0.8471], ["B", 0.8443, 0.6089, 0.5613], ["Al", 0.662, 0.0247, 0.9148], ["O", 0.5008, 0.083, 0.8276], ["O", 0.6373, 0.9441, 0.7626], ["O", 0.2426, 0.1781, 0.6775], ["O", 0.409, 0.8711, 0.7818], ["O", 0.6935, 0.7991, 0.6158], ["O", 0.5864, 0.5178, 0.5422], ["B", 0.5171, 0.5384, 0.5079], ["Al", 0.1415, 0.0726, 0.9258], ["O", 0.4897, 0.2329, 0.6945], ["O", 0.9897, 0.0698, 0.5742], ["Al", 0.1389, 0.0444, 0.567], ["O", 0.6199, 0.16, 0.8841], ["O", 0.329, 0.6255, 0.7818], ["O", 0.3805, 0.3091, 0.8916], ["O", 0.8012, 0.6139, 0.782], ["Al", 0.5129, 0.0274, 0.7769], ["Al", 0.3757, 0.1235, 0.6972], ["O", 0.5245, 0.0127, 0.4673], ["O", 0.8236, 0.2792, 0.9058], ["O", 0.3666, 0.3671, 0.4459], ["B", 0.2292, 0.6017, 0.7603], ["O", 0.3105, 0.5785, 0.647], ["B", 0.6778, 0.5818, 0.7907], ["Al", 0.3293, 0.6981, 0.6839], ["B", 0.8712, 0.051, 0.5767], ["B", 0.4584, 0.6574, 0.8831], ["O", 0.1094, 0.1394, 0.9786], ["O", 0.0025, 0.4721, 0.4767], ["O", 0.8343, 0.3658, 0.4524], ["O", 0.371, 0.0383, 0.7444], ["O", 0.8095, 0.8328, 0.7774], ["O", 0.98, 0.2469, 0.746], ["O", 0.452, 0.841, 0.9725], ["Al", 0.2205, 0.6105, 0.9118], ["O", 0.3757, 0.5789, 0.8976], ["O", 0.9526, 0.3318, 0.9735], ["O", 0.1578, 0.2082, 0.4592], ["B", 0.9063, 0.6769, 0.8641], ["Al", 0.5194, 0.9186, 0.5438], ["B", 0.0245, 0.7102, 0.5878], ["O", 0.6075, 0.0871, 0.6192], ["O", 0.8974, 0.4453, 0.7393], ["B", 0.1302, 0.8005, 0.654], ["B", 0.8953, 0.1739, 0.9008], ["O", 0.2526, 0.1285, 0.8937], ["O", 0.0614, 0.761, 0.5515], ["O", 0.414, 0.602, 0.5114], ["Al", 0.1005, 0.79, 0.7353], ["O", 0.6659, 0.1796, 0.4758], ["O", 0.6328, 0.4321, 0.8778], ["B", 0.9324, 0.2107, 0.7839], ["O", 0.8158, 0.2301, 0.7942], ["Al", 0.6592, 0.2994, 0.9081], ["O", 0.0186, 0.1903, 0.8955], ["Al", 0.3229, 0.9416, 0.6179], ["B", 0.3175, 0.9282, 0.7605], ["B", 0.6794, 0.4487, 0.5547], ["O", 0.181, 0.5195, 0.8673], ["O", 0.0103, 0.1603, 0.8111], ["O", 0.5874, 0.3154, 0.9538], ["O", 0.1449, 0.6411, 0.4447], ["O", 0.6356, 0.5555, 0.7155], ["B", 0.9185, 0.3807, 0.4834], ["O", 0.6826, 0.7365, 0.6844], ["B", 0.1, 0.8166, 0.9255], ["Al", 0.4435, 0.7189, 0.7988], ["O", 0.2592, 0.7221, 0.5329], ["Al", 0.4191, 0.9772, 0.9452], ["O", 0.9191, 0.3172, 0.5186], ["O", 0.4438, 0.7455, 0.8537], ["O", 0.8435, 0.0641, 0.9031], ["Al", 0.7514, 0.4559, 0.7075], ["O", 0.7255, 0.8778, 0.9075], ["O", 0.5794, 0.1725, 0.7579], ["O", 0.4556, 0.9127, 0.5918], ["Al", 0.613, 0.1775, 0.5751], ["O", 0.2581, 0.9816, 0.9557], ["O", 0.1905, 0.1017, 0.5214], ["O", 0.2235, 0.0777, 0.6129], ["O", 0.2008, 0.5381, 0.9582], ["O", 0.5972, 0.9232, 0.666], ["Al", 0.8505, 0.2944, 0.5654], ["O", 0.9327, 0.6293, 0.5892], ["O", 0.5743, 0.6712, 0.8997], ["O", 0.7971, 0.6254, 0.8692], ["Al", 0.6929, 0.5655, 0.9015], ["B", 0.5918, 0.0929, 0.4894], ["O", 0.675, 0.85, 0.5454], ["O", 0.045, 0.75, 0.9573], ["B", 0.7264, 0.7654, 0.5167], ["B", 0.6966, 0.8782, 0.7906], ["O", 0.0577, 0.022, 0.4712], ["O", 0.0891, 0.7306, 0.6229], ["O", 0.8756, 0.889, 0.4471], ["B", 0.3777, 0.7173, 0.5201], ["O", 0.0634, 0.8369, 0.6856], ["B", 0.5706, 0.4185, 0.8366], ["O", 0.2612, 0.8219, 0.654], ["O", 0.2148, 0.6734, 0.7218], ["B", 0.047, 0.5016, 0.8608], ["Al", 0.9852, 0.532, 0.786], ["O", 0.5802, 0.2837, 0.827], ["B", 0.2436, 0.1824, 0.6363], ["O", 0.6886, 0.7642, 0.4777]]}, "definitions": "The barrier for holes is the channel's valence edge less the insulator's, and that for electrons is the insulator's conduction edge less the channel's. By our own rule, the glass's valence edge passes over one filled level for every 20 anions, which in oxides usually puts it 0.2 to 0.7 eV under the highest, and with nitrogen can put it further. Its conduction edge passes over up to as many empty levels that are spread over fewer than ten atoms.", "run_times": ["r²SCAN and HSE06 on the channel's crystal in our DFT code (8 atoms): 40 s on 16 vCPUs (AMD EPYC).", "melt, quench and vibrations of the glass with PET-MAD, 6 runs (125 atoms): 2,730 to 4,845 s each on 4 vCPUs (AMD EPYC).", "r²SCAN relaxation of the glass in our DFT code, 6 runs (125 atoms): 120 to 436 s each on 16 vCPUs (AMD EPYC, Intel Xeon).", "levels of the glass in our DFT code, once with HSE06 and twice with dielectric-dependent PBE0, 6 runs (125 atoms): 251 to 324 s each on 16 vCPUs (AMD EPYC, Intel Xeon).", "melt and quench of the insulator on the channel with PET-MAD, 10 runs (254 atoms): 1,006 to 1,495 s each on 16 vCPUs (AMD EPYC).", "r²SCAN relaxation of the stack in our DFT code, 10 runs (254 atoms): 217 to 470 s each on 16 vCPUs (AMD EPYC, Intel Xeon)."]}